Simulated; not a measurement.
{"formula": "C12H9EuN2O8", "space_group": "Cc", "property": "orbital make-up of the electronic states", "method": {"name": "r²SCAN+rVV10, with Löwdin's projections of the states", "program": "our DFT code", "known_error": "In our tests on 61 crystals, our DFT code and VASP agreed within 0.05 eV on a centre and 1 point on a share nine times in ten, but another choice of orbitals often changes a share by 10 to 60% of itself, and typically moves a centre by 0.1 eV, or by 0.3 for an early metal's d and 0.7 for a metal's p."}, "notes": ["Our DFT code projects the states on free atoms' orbitals, made orthogonal by Löwdin's method, and our own script averages over energy, so counts and shares are approximate.", "A shell's centre is the mean energy of the middle 80% of its filled states, over all its element's atoms, and its marks are the means around their 10% and 90% points. Its count includes its share of the bonds, so a formally empty shell has one too.", "Energies are from the valence-band top, and states are counted down to −12 eV. A shell may have gaps between its marks, so its centre is a mean and needn't be a level. Weight in a distant band can pull a mark far out, and the centre too.", "The shares of the highest filled and the lowest empty state are means over any states that are degenerate with them. Those within 0.3 eV can differ, since a flatter band nearby can outweigh that state.", "The rest of the states lies in shells that aren't named, such as most elements' outer s, or in no orbital, as between the atoms. Most metals' empty p shells aren't projected on, so their neighbours' counts and shares take in part of that weight.", "The d shell of Eu is wide enough to take in part of the neighbours' states, so its weight in the filled states can be too high.", "These states are calculated without spin–orbit coupling, which would split Eu 4f.", "The remaining notes are on the crystal's structure and ground state.", "r²SCAN puts Eu's filled 4f levels too high, which narrows the gap of a compound of divalent Eu or closes it, and its volume can be 5% too small. It also binds trivalent Eu too weakly, by about 0.6 eV for each Eu atom beyond its usual error, in our test against measurement.", "Beside the open 4f shell of trivalent Ce, Eu or Yb, the gap in r²SCAN+rVV10 usually opens at the 4f levels, and was 4 to 8 times too narrow in our tests on five oxides.", "r²SCAN+rVV10 can choose the wrong magnetic order, or give one to a crystal that really has none."], "caution": "Some of these results are doubtful; see the notes after them.", "values": {"filled_shells": {"N 2p": {"electrons_per_atom": 3.5, "centre_eV": -4.37, "lower_mark_eV": -9.3, "upper_mark_eV": -1.4}, "H 1s": {"electrons_per_atom": 0.5, "centre_eV": -6.72, "lower_mark_eV": -9.7, "upper_mark_eV": -4.2}, "Eu 5d": {"electrons_per_atom": 1.2, "centre_eV": -4.21, "lower_mark_eV": -7.9, "upper_mark_eV": -1.7}, "Eu 4f": {"electrons_per_atom": 6.2, "centre_eV": -1.38, "lower_mark_eV": -2.1, "upper_mark_eV": -0.8}, "C 2p": {"electrons_per_atom": 2.4, "centre_eV": -5.51, "lower_mark_eV": -10.0, "upper_mark_eV": -1.3}, "O 2p": {"electrons_per_atom": 4.7, "centre_eV": -4.03, "lower_mark_eV": -8.0, "upper_mark_eV": -1.4}}, "shares_within_0.3_eV_of_the_valence_band_top_percent": {"C 2p": 63, "O 2p": 32, "N 2p": 2, "Eu 4f": 1, "the rest": 1}, "shares_within_0.3_eV_of_the_conduction_band_bottom_percent": {"Eu 4f": 85, "O 2p": 11, "C 2p": 1, "N 2p": 1, "the rest": 1}, "shares_of_the_highest_filled_state_percent": {"C 2p": 62, "O 2p": 33, "Eu 4f": 3, "the rest": 2}, "shares_of_the_lowest_empty_state_percent": {"Eu 4f": 89, "O 2p": 7, "C 2p": 1, "N 2p": 1, "the rest": 1}, "other_spins_edge_below_the_valence_band_top_eV": 0.01, "other_spins_edge_above_the_conduction_band_bottom_eV": 2.4, "top_and_bottom_have_opposite_spins": false}, "structure": {"cell": {"a": 17.753, "b": 10.293, "c": 7.255, "beta": 97.44}, "sites": [["N", "4a", 0, 0.0881, 0], ["N", "4a", 0.0279, 0.3178, 0.8656], ["H", "4a", 0.1154, 0.2161, 0.4103], ["H", "4a", 0.1102, 0.41, 0.2327], ["H", "4a", 0.2037, 0.0915, 0.8848], ["H", "4a", 0.2267, 0.4495, 0.8055], ["H", "4a", 0.2379, 0.1386, 0.3291], ["H", "4a", 0.2583, 0.2221, 0.1619], ["H", "4a", 0.2829, 0.1972, 0.7504], ["H", "4a", 0.3374, 0.0799, 0.7346], ["H", "4a", 0.4869, 0.2637, 0.0197], ["Eu", "4a", 0.3942, 0.2406, 0.4573], ["C", "4a", 0.0123, 0.1429, 0.4988], ["C", "4a", 0.0364, 0.4401, 0.8107], ["C", "4a", 0.0685, 0.1031, 0.9428], ["C", "4a", 0.0824, 0.1316, 0.439], ["C", "4a", 0.0879, 0.2384, 0.8972], ["C", "4a", 0.1068, 0.4913, 0.7827], ["C", "4a", 0.1128, 0.0086, 0.4129], ["C", "4a", 0.1628, 0.2858, 0.8826], ["C", "4a", 0.1702, 0.4143, 0.8209], ["C", "4a", 0.3993, 0.4658, 0.1097], ["C", "4a", 0.4662, 0.0192, 0.7775], ["C", "4a", 0.4733, 0.4701, 0.0321], ["O", "4a", 0.1796, 0.0022, 0.3514], ["O", "4a", 0.2237, 0.2149, 0.9262], ["O", "4a", 0.2675, 0.2137, 0.2976], ["O", "4a", 0.3097, 0.1497, 0.6618], ["O", "4a", 0.3609, 0.4307, 0.6064], ["O", "4a", 0.3807, 0.3604, 0.1782], ["O", "4a", 0.4049, 0.0313, 0.3199], ["O", "4a", 0.4701, 0.1303, 0.7089]], "relaxed_in": "r²SCAN+rVV10", "starting_structure": "a measured one from the Crystallography Open Database"}, "ground_state": {"method": "r²SCAN+rVV10", "program": "our DFT code", "energy_above_hull_meV_per_atom": 171, "magnetic_order": "ferromagnetic", "kind_of_order_is_decided_in_this_method": false}, "notes_on_the_results": {"notes": ["What a shell has below the lowest energy that is counted, as in the 2s bands of N, O and F, is left out, so its count can be short. That limit may run through a band here, so the marks and centres of C 2p may depend on it.", "The remaining notes are on the crystal's structure and ground state.", "Its Eu has a moment of about 6 μB, which marks it as trivalent, or nearly so. The real trivalent ion has no moment in its ground state, since its orbital moment, which is left out here, cancels its spin. r²SCAN+rVV10 also puts its one empty majority-spin 4f level at or just above the Fermi level, which closes any real gap or makes it far too narrow.", "The magnetic order is undecided, since the lowest states are too close to rank with confidence."]}, "run_times": {"this_property": ["Our DFT code, r²SCAN+rVV10 single point with density of states (64 atoms, 80 k-points, 392-point k-mesh for the density of states, spin-polarised): 21 min on 16 vCPUs (AMD EPYC)."]}}